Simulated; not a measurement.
{"formula": "Cs3Cd(NO3)I4", "space_group": "Pnma", "property": "Bader charges", "method": {"name": "r²SCAN+rVV10, with Bader's analysis of the density", "program": "our DFT code", "known_error": "In our tests on over 100 crystals, our DFT code's and VASP's mean charges of an element differed by 0.01 e in the median, and by about 0.3 e at most, in perchlorates, where our DFT code's match a calculation with all the electrons."}, "notes": ["A Bader charge is not an oxidation state: in a salt it's usually smaller, and in an alloy it also counts how the atoms share the space.", "Our own script averages the atoms' charges, and gives any maximum of the density on a bond between two like atoms of a non-metal or metalloid to those atoms.", "The values leave out spin–orbit coupling.", "The remaining notes are on the crystal's structure and ground state.", "The gap in r²SCAN+rVV10 is typically 20 to 30% too narrow, by our tests.", "With spin–orbit coupling a gap in r²SCAN+rVV10 is usually too narrow, so it needn't be nearer the real one than the gap without."], "caution": "The crystal's structure or ground state is in some doubt; see the notes after the results.", "structure": {"cell": {"a": 10.009, "b": 11.747, "c": 14.175}, "sites": [["Cs", "4c", 0.0605, 0.25, 0.0569], ["Cs", "8d", 0.0949, 0.0113, 0.3185], ["Cd", "4c", 0.1744, 0.25, 0.598], ["N", "4c", 0.3135, 0.25, 0.2715], ["I", "4c", 0.1185, 0.25, 0.7902], ["I", "4c", 0.4434, 0.25, 0.0135], ["I", "8d", 0.1971, 0.5476, 0.0535], ["O", "4c", 0.1931, 0.25, 0.2463], ["O", "8d", 0.1274, 0.6573, 0.7849]], "relaxed_in": "r²SCAN+rVV10", "starting_structure": "a calculated one from the Materials Cloud three-dimensional crystals database, as copied in the data set Massive Atomic Diversity"}, "values": {"mean_charges_e": {"Cs": 0.86, "Cd": 0.79, "N": 0.88, "I": -0.61, "O": -0.6}, "mean_basin_volumes_Å3": {"Cs": 38.7, "Cd": 21.7, "N": 6.1, "I": 54.4, "O": 17.4}}, "ground_state": {"method": "r²SCAN+rVV10", "program": "our DFT code", "energy_above_hull_meV_per_atom": 0, "magnetic_order": "none"}, "notes_on_the_results": {"notes": ["The remaining notes are on the crystal's structure and ground state.", "The ground state's band edges weren't searched for again with spin–orbit coupling, so its gap with that may be too wide."]}, "run_times": {"this_property": ["Our DFT code, r²SCAN+rVV10 single point with Bader charges (48 atoms, 24 k-points): 70 s on 16 vCPUs (Intel Xeon)."]}}